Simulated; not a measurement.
{"material": "amorphous Ta₇₆Si₂₄ oxide", "nominal_atomic_percent": {"O": 70.41, "Si": 7.1, "Ta": 22.49}, "how_its_cells_were_made": "The learned potential PET-MAD-S 1.6 cooled 6 melts of about 98 atoms (starting temperature 4100 to 4300 K) at 90 to 95 K/ps, with its pressure corrected to DFT's, to 45% of their starting temperature, and then to 300 K in a few ps. VASP, in r²SCAN+rVV10 without spin, then relaxed each glass's atoms and volume at 0 K. Springs kept the hot anions from pairing. So fast a quench leaves more disorder than a real glass has, and the composition may really crystallise or unmix.", "cell": "Number 5 of 6. One cell's values scatter about the glass's.", "atoms_in_the_cell": {"O": 69, "Si": 7, "Ta": 22}, "structure": {"method": "A learned potential's quench, last relaxed in r²SCAN+rVV10 by our DFT code.", "cubic_cell_side_angstrom": 11.051, "positions_angstrom": {"O": [[9.25, 5.11, 8.03], [0.97, 1.78, 0.68], [6.55, 9.96, 3.23], [8.14, 5.07, 5.14], [3.69, 5.61, 1.36], [5.05, 0.66, 4.48], [1.88, 1.83, 9.24], [6.12, 9.34, 6.77], [6.89, 6.12, 7.51], [3.6, 5.93, 3.95], [4.93, 7.64, 2.6], [10.77, 8.4, 0.97], [2.64, 8.8, 2.69], [9.93, 9.36, 3.86], [1.6, 2.48, 4.36], [4.85, 0.64, 7.79], [8.11, 7.65, 9.32], [7.55, 3.29, 8.52], [0.13, 5.35, 2.71], [9.94, 5.73, 10.24], [9.01, 2.94, 6.12], [3.4, 0.83, 0.2], [9.46, 0.35, 1.5], [4.36, 8.25, 5.27], [10.36, 2.8, 9.43], [4.57, 9.91, 1.34], [10.19, 3.75, 0.75], [5.92, 3.82, 6.54], [5.92, 1.16, 1.99], [1.93, 4.86, 8.98], [10.15, 3.02, 3.28], [9.29, 0.84, 7.72], [1.89, 9.44, 0.01], [3.05, 9.6, 7.62], [4.24, 6.17, 6.75], [4.57, 5.69, 9.83], [4.26, 3.23, 4.29], [7.02, 10.18, 0.59], [7.63, 1.1, 4.14], [5.26, 7.83, 8.41], [7.45, 7.71, 5.17], [2.9, 3.47, 0.0], [6.03, 5.3, 2.62], [0.77, 10.78, 7.39], [10.56, 0.33, 10.05], [0.66, 2.58, 7.08], [5.12, 10.12, 9.89], [10.31, 1.02, 5.15], [8.6, 10.08, 6.0], [0.06, 8.11, 9.45], [1.77, 6.81, 10.95], [5.9, 6.0, 4.95], [8.59, 4.99, 2.47], [6.9, 1.41, 6.8], [3.0, 0.72, 2.79], [9.67, 6.84, 4.21], [4.11, 3.09, 8.34], [1.22, 6.92, 4.58], [5.97, 1.64, 9.98], [8.37, 2.44, 10.95], [7.32, 5.17, 10.25], [6.09, 7.64, 0.11], [0.86, 10.56, 2.28], [2.77, 0.7, 6.01], [2.79, 4.1, 6.28], [7.7, 7.66, 2.45], [1.88, 9.37, 5.32], [9.88, 7.64, 6.94], [10.99, 4.74, 5.29]], "Si": [[6.29, 0.5, 3.45], [0.88, 8.17, 10.86], [2.3, 1.98, 10.83], [11.05, 5.95, 4.22], [10.03, 4.28, 2.27], [4.59, 6.05, 2.61], [2.09, 10.38, 6.56]], "Ta": [[2.98, 5.35, 10.68], [4.85, 9.85, 8.09], [7.53, 6.07, 3.6], [10.3, 9.83, 2.13], [6.3, 6.66, 9.62], [7.88, 4.39, 6.84], [9.16, 8.42, 5.4], [9.71, 6.97, 8.81], [10.95, 2.8, 5.02], [8.91, 4.08, 9.97], [3.35, 1.58, 4.39], [2.28, 3.41, 7.93], [2.78, 7.97, 4.34], [5.83, 2.25, 8.15], [10.08, 1.68, 0.26], [4.47, 4.76, 5.52], [8.48, 0.96, 5.85], [10.93, 1.14, 8.35], [6.3, 8.74, 1.77], [2.72, 10.36, 1.5], [5.61, 0.34, 0.26], [5.76, 7.43, 6.43]]}}, "density": {"method": "The volume that VASP's r²SCAN+rVV10 gave after the learned potential's quench.", "known_error": "It was 4% from the measured density (root mean square) in 45 oxide glasses and dense films.", "g_per_cm3": 6.5}, "thermal_conductivity": {"method": "Calculated by the harmonic theory of Allen and Feldman, in r²SCAN+rVV10 without spin, by our plane-wave PAW DFT code. That relaxed the cell's atoms again at its volume, to 0.003 eV/Å, and found its force constants by perturbation theory, at 500 eV and Γ. They were interpolated to 4×4×4 wavevectors, with the long-ranged forces of the Born charges. A mode's diffusivity sums its couplings to the others by the heat flux, and we gave that sum's delta function a Gaussian's standard deviation of 1.2 meV, which is four spacings of the lower half of the modes. The modes have Bose–Einstein statistics, and the structure is frozen at every temperature. Anharmonicity, the long free paths of sound waves, any electrons' heat and a film's interfaces are left out.", "known_error": "It usually reads low, and it failed its check on films. For about 55 bulk oxide glasses at room temperature, it gave a median 0.8 of the measured value, and 0.65 to 1.1 for eight in ten. About a quarter of those were measured as diffusivities, which we multiplied by our own heat capacities. For 19 oxide and nitride films the median was 0.8 too, but that range was 0.5 to 1.6, and it predicted the changes between one laboratory's films no better than assuming none. In–Zn and In–Ga–Zn oxides read 0.45 to 0.75, and no oxide of Hf or Zr could be checked. Other temperatures are nearly unchecked, and the cold values can be much lower still, as Si₃N₄'s was at 100 K.", "at_300_k_w_per_m_k": 0.653, "along_x_y_and_z_at_300_k_w_per_m_k": [0.601, 0.689, 0.668], "by_temperature_w_per_m_k": {"100 K": 0.339, "150 K": 0.454, "200 K": 0.538, "250 K": 0.603, "300 K": 0.653, "400 K": 0.722, "500 K": 0.765, "600 K": 0.793}}, "dielectric_response": {"method": "Perturbation theory in r²SCAN+rVV10 by our DFT code, on a shifted 2×2×2 mesh, with the ions' part from the harmonic modes at Γ. One soft mode can dominate that part in a cell.", "known_error": "These weren't themselves checked against measurements. In 356 oxide cells both constants were a median 2% above those of a method in VASP, whose static constant erred by about 25% against measured oxides. That one was 1.6 to 1.8 times too high for five of nine films with much La or Zr, and only 0.4 to 0.6 of the four highest measured constants, those of Nb₂O₅, SrTa₂O₆, LaLuO₃ and a bismuth borate.", "electronic_dielectric_constant": 3.85, "static_dielectric_constant": 15.9, "mean_born_charges_e": {"O": -2.34, "Si": 3.99, "Ta": 6.08}}, "run_times": ["r²SCAN+rVV10 relaxation, perturbation theory with a field and Allen–Feldman sums in our DFT code (98 atoms): 552 s on 16 vCPUs (AMD EPYC)."]}